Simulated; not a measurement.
{"formula": "Sc4TeS2", "space_group": "Cmcm", "property": "plasma frequency and Fermi velocity", "method": {"name": "r²SCAN", "program": "The DFT code and BoltzTraP2 26.3.1", "known_error": "In our tests on 28 metals, its plasma frequencies missed the measured ones by 13% in the median and were mostly too high, most of all in the magnets Fe and FeSn, at 1.7 and 2.6 times the measured."}, "notes": ["BoltzTraP2 interpolated the bands from 949 irreducible k-points. The sums over the Fermi surface are at 300 K, without spin–orbit coupling. The plasma frequency is Drude's, unscreened. All electrons are taken to have one mean free path λ, which isn't calculated. Correlations that make electrons heavier are left out."], "structure": {"cell": {"a": 3.746, "b": 12.22, "c": 12.466}, "sites": [["Sc", "4a", 0, 0, 0], ["Sc", "4c", 0, 0.4223, 0.25], ["Sc", "8f", 0, 0.2658, 0.6158], ["Te", "4c", 0, 0.1035, 0.25], ["S", "8f", 0, 0.3656, 0.0588]], "relaxed_in": "r²SCAN", "starting_structure": "a calculated one from the Alexandria database"}, "values": {"plasma_frequency_eV": 2.35, "rms_fermi_velocity_1e5_m_per_s": 2.71, "resistivity_times_mean_free_path_1e-16_ohm_m2": 26.2, "lowest_plasma_frequency_eV": 1.8, "highest_plasma_frequency_eV": 3.0, "resistivity_times_mean_free_path_along_best_axis_1e-16_ohm_m2": 17.0, "resistivity_times_mean_free_path_along_worst_axis_1e-16_ohm_m2": 39.6}, "ground_state": {"method": "r²SCAN", "program": "dft", "energy_above_hull_meV_per_atom": 26, "magnetic_order": "none"}, "notes_on_the_results": {"notes": ["The plasma frequency is 3.00 eV along a, 2.09 along b and 1.80 along c, with a root mean square of 2.35.", "The resistivity times λ is 17.0 × 10⁻¹⁶ Ω m² along a, 33.1 along b and 39.6 along c, with a harmonic mean of 26.2."]}, "run_times": {"this_property": ["r²SCAN single point with band energies, 7 runs (14 atoms, 192 k-points): from 14 s (bands at 68 k-points) to 48 s (bands at 949 k-points) on 16 vCPUs (AMD EPYC), summing to 3.3 min.", "BoltzTraP2, band interpolation and Boltzmann transport, 4 runs (14 atoms, 8 bands): from 3 s (68 irreducible k-points) to 6 s (949 irreducible k-points) on 4 vCPUs (AMD EPYC), summing to 16 s.", "Together these used 54 vCPU-minutes."]}}